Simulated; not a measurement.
{"material": "amorphous Dy₂Si₂O₇ on GaN", "family": "amorphous insulators on GaN and silicon carbide", "design": {"channel": "GaN", "host": "Dy", "guest": "Si", "share": 0.5, "nitrogen": 0}, "what": "one periodic stack of amorphous Dy₂Si₂O₇ and GaN(0001), with two interfaces", "formula": "Dy20Ga120H18N120O79Si20", "method": "Quenched from the melt with the learned potential PET-MAD, and partly relaxed in r²SCAN (our DFT code) with the channel's inner planes held. The barriers use this stack's line-up, HSE06 edges for the channel, and dielectric-dependent PBE0 edges for the vibrating glass. The channel is two mirrored halves, whose backs are capped with hydrogen and face each other across a gap.", "check_against_measurements": {"summary": "Barriers for holes were compared with 18 photoemission values from three groups, mostly of simple oxides on GaN. A change of insulator within one group's values was 0.63 eV off, against 1.03 eV for predicting no change, but among the metal oxides alone it was hardly better than predicting no change. Barriers for electrons failed the same check (1.6 eV off, no better than no change), and oxynitrides, the interface's own dipole and the other properties are unchecked.", "properties": {"barrier for holes": {"bar": "missed, with an error in a change of 0.63 eV, where 0.5 was allowed and predicting no change gives 1.03", "least_change_taken_as_resolved": "0.65 eV"}}, "failed": {"barrier for electrons": "an error in a change of 1.63 eV, against a bar of 0.50 and 1.60 for predicting no change"}}, "known_limit": "Against 12 measured cases on GaN and SiC, ten of this method's conduction edges were within about 0.8 eV, as often high as low. MgO's was about 3 eV too low, and that of an oxide of Al and Ti 1.5 eV too high. So a change in the barrier for electrons between insulators was no better than predicting none. Where our DFT code holds a lanthanide's 4f shell in the core, it uses pslibrary's PAW files with an added f projector. That projector was set by agreement with VASP, so a repeat in VASP isn't wholly independent.", "caveats": ["The learned potential treated Dy as Y. DFT has Dy with its 4f shell in the core, so the edges leave out any 4f levels.", "By our own rule, a cell is partly crystallised if its cations' strongest Bragg peak is over half a perfect crystal's. Glassy ones have 0.15 to 0.4 of it, and some lie between.", "The hybrid's gaps of these glasses can miss those of real films by about 2 eV either way. Silica's is 9.9 eV against a measured 8.9 (Afanas'ev and Stesmans, 2000), and MgO's barriers on GaN are 2.3 eV for holes and 0.1 for electrons, against a measured 1.2 and 2.8 (Supardan and colleagues, 2019)."], "against_photoemission": "This very pair wasn't compared. In the check's SiO₂ on GaN, the barrier for holes is within 0.1 eV of the median of 2 series of measurements (whose values span 1.2 eV). This design may miss by another amount.", "quench_ps": 13.8, "partly_crystallised": false, "strongest_bragg_peak_of_the_cations": 0.193, "barriers_ev": {"electrons": 3.253, "holes": 0.852}, "r2scan_gap_at_one_k_point_ev": 2.147, "largest_force_left_ev_angstrom": 0.049, "structure_from_learned_potential": {"lattice_angstrom": [[9.567, 5.524, 0.0], [-9.567, 5.524, 0.0], [0.0, 0.0, 46.428]], "sites_fractional": [["Ga", 0.9947, 0.492, 0.6062], ["Ga", 0.1637, 0.8362, 0.6047], ["Ga", 0.0017, 0.002, 0.5985], ["Ga", 0.1634, 0.3328, 0.6056], ["Ga", 0.3339, 0.6682, 0.6055], ["Ga", 0.3328, 0.1667, 0.6033], ["Ga", 0.5005, 0.4988, 0.6032], ["Ga", 0.6629, 0.8299, 0.605], ["Ga", 0.4987, 0.0023, 0.6069], ["Ga", 0.6646, 0.3298, 0.6018], ["Ga", 0.832, 0.6631, 0.6026], ["Ga", 0.8333, 0.1636, 0.6023], ["N", 0.162, 0.6655, 0.5931], ["N", 0.3308, 0.9984, 0.5905], ["N", 0.1699, 0.1725, 0.5893], ["N", 0.3328, 0.4997, 0.5919], ["N", 0.4997, 0.8361, 0.5912], ["N", 0.497, 0.3315, 0.5895], ["N", 0.6661, 0.6655, 0.59], ["N", 0.8293, 0.9947, 0.5895], ["N", 0.6653, 0.1635, 0.5906], ["N", 0.8338, 0.4969, 0.5899], ["N", 0.9976, 0.8293, 0.5896], ["N", 0.9995, 0.3325, 0.5895], ["Ga", 0.1657, 0.6661, 0.5495], ["Ga", 0.3334, 0.9996, 0.5486], ["Ga", 0.1686, 0.1693, 0.5477], ["Ga", 0.3329, 0.4998, 0.549], ["Ga", 0.5001, 0.8342, 0.5491], ["Ga", 0.4992, 0.3331, 0.5478], ["Ga", 0.6666, 0.667, 0.5481], ["Ga", 0.8315, 0.9989, 0.5476], ["Ga", 0.6658, 0.1654, 0.5484], ["Ga", 0.8343, 0.4994, 0.5481], ["Ga", 0.0001, 0.8318, 0.5475], ["Ga", 0.0005, 0.3338, 0.5482], ["N", 0.0, 0.5, 0.5346], ["N", 0.1667, 0.8333, 0.5346], ["N", 0.0, 0.0, 0.5346], ["N", 0.1667, 0.3333, 0.5346], ["N", 0.3333, 0.6667, 0.5346], ["N", 0.3333, 0.1667, 0.5346], ["N", 0.5, 0.5, 0.5346], ["N", 0.6667, 0.8333, 0.5346], ["N", 0.5, 0.0, 0.5346], ["N", 0.6667, 0.3333, 0.5346], ["N", 0.8333, 0.6667, 0.5346], ["N", 0.8333, 0.1667, 0.5346], ["Ga", 0.0, 0.5, 0.4924], ["Ga", 0.1667, 0.8333, 0.4924], ["Ga", 0.0, 0.0, 0.4924], ["Ga", 0.1667, 0.3333, 0.4924], ["Ga", 0.3333, 0.6667, 0.4924], ["Ga", 0.3333, 0.1667, 0.4924], ["Ga", 0.5, 0.5, 0.4924], ["Ga", 0.6667, 0.8333, 0.4924], ["Ga", 0.5, 0.0, 0.4924], ["Ga", 0.6667, 0.3333, 0.4924], ["Ga", 0.8333, 0.6667, 0.4924], ["Ga", 0.8333, 0.1667, 0.4924], ["N", 0.1667, 0.6667, 0.4787], ["N", 0.3333, 1.0, 0.4787], ["N", 0.1667, 0.1667, 0.4787], ["N", 0.3333, 0.5, 0.4787], ["N", 0.5, 0.8333, 0.4787], ["N", 0.5, 0.3333, 0.4787], ["N", 0.6667, 0.6667, 0.4787], ["N", 0.8333, 1.0, 0.4787], ["N", 0.6667, 0.1667, 0.4787], ["N", 0.8333, 0.5, 0.4787], ["N", 0.0, 0.8333, 0.4787], ["N", 1.0, 0.3333, 0.4787], ["Ga", 0.1667, 0.6667, 0.4365], ["Ga", 0.3333, 1.0, 0.4365], ["Ga", 0.1667, 0.1667, 0.4365], ["Ga", 0.3333, 0.5, 0.4365], ["Ga", 0.5, 0.8333, 0.4365], ["Ga", 0.5, 0.3333, 0.4365], ["Ga", 0.6667, 0.6667, 0.4365], ["Ga", 0.8333, 1.0, 0.4365], ["Ga", 0.6667, 0.1667, 0.4365], ["Ga", 0.8333, 0.5, 0.4365], ["Ga", 0.0, 0.8333, 0.4365], ["Ga", 1.0, 0.3333, 0.4365], ["N", 0.0, 0.5, 0.4227], ["N", 0.1667, 0.8333, 0.4227], ["N", 0.0, 0.0, 0.4227], ["N", 0.1667, 0.3333, 0.4227], ["N", 0.3333, 0.6667, 0.4227], ["N", 0.3333, 0.1667, 0.4227], ["N", 0.5, 0.5, 0.4227], ["N", 0.6667, 0.8333, 0.4227], ["N", 0.5, 0.0, 0.4227], ["N", 0.6667, 0.3333, 0.4227], ["N", 0.8333, 0.6667, 0.4227], ["N", 0.8333, 0.1667, 0.4227], ["Ga", 0.0, 0.5, 0.3806], ["Ga", 0.1667, 0.8333, 0.3806], ["Ga", 0.0, 0.0, 0.3806], ["Ga", 0.1667, 0.3333, 0.3806], ["Ga", 0.3333, 0.6667, 0.3806], ["Ga", 0.3333, 0.1667, 0.3806], ["Ga", 0.5, 0.5, 0.3806], ["Ga", 0.6667, 0.8333, 0.3806], ["Ga", 0.5, 0.0, 0.3806], ["Ga", 0.6667, 0.3333, 0.3806], ["Ga", 0.8333, 0.6667, 0.3806], ["Ga", 0.8333, 0.1667, 0.3806], ["N", 0.1667, 0.6667, 0.3668], ["N", 0.3333, 1.0, 0.3668], ["N", 0.1667, 0.1667, 0.3668], ["N", 0.3333, 0.5, 0.3668], ["N", 0.5, 0.8333, 0.3668], ["N", 0.5, 0.3333, 0.3668], ["N", 0.6667, 0.6667, 0.3668], ["N", 0.8333, 1.0, 0.3668], ["N", 0.6667, 0.1667, 0.3668], ["N", 0.8333, 0.5, 0.3668], ["N", 0.0, 0.8333, 0.3668], ["N", 1.0, 0.3333, 0.3668], ["H", 0.3333, 1.0, 0.3448], ["H", 0.1667, 0.1667, 0.3448], ["H", 0.3333, 0.5, 0.3448], ["H", 0.5, 0.8333, 0.3448], ["H", 0.6667, 0.6667, 0.3448], ["H", 0.6667, 0.1667, 0.3448], ["H", 0.8333, 0.5, 0.3448], ["H", 0.0, 0.8333, 0.3448], ["H", 1.0, 0.3333, 0.3448], ["Ga", 0.0033, 0.5037, 0.003], ["Ga", 0.1696, 0.8366, 0.9997], ["Ga", 0.0006, 0.0052, 0.9995], ["Ga", 0.1696, 0.3401, 0.9994], ["Ga", 0.335, 0.6694, 0.0024], ["Ga", 0.3326, 0.1674, 0.9974], ["Ga", 0.5026, 0.4995, 0.9984], ["Ga", 0.6689, 0.835, 0.0026], ["Ga", 0.4999, 0.0005, 0.0002], ["Ga", 0.6664, 0.3322, 0.9976], ["Ga", 0.8336, 0.6723, 0.9983], ["Ga", 0.8324, 0.1689, 0.0017], ["N", 0.1692, 0.671, 0.0154], ["N", 0.3347, 0.0038, 0.0137], ["N", 0.1672, 0.1714, 0.0125], ["N", 0.3382, 0.5036, 0.0138], ["N", 0.5017, 0.8347, 0.0145], ["N", 0.501, 0.3323, 0.0126], ["N", 0.6669, 0.667, 0.014], ["N", 0.8356, 0.0032, 0.015], ["N", 0.665, 0.1676, 0.0135], ["N", 0.8326, 0.5021, 0.0125], ["N", 0.0025, 0.8383, 0.0124], ["N", 0.9999, 0.334, 0.0143], ["Ga", 0.1672, 0.6679, 0.0568], ["Ga", 0.3335, 0.0011, 0.0555], ["Ga", 0.1673, 0.1674, 0.0551], ["Ga", 0.3346, 0.5002, 0.0558], ["Ga", 0.5003, 0.8338, 0.0565], ["Ga", 0.5, 0.3328, 0.0549], ["Ga", 0.6665, 0.6657, 0.0558], ["Ga", 0.8343, 0.0006, 0.0566], ["Ga", 0.6661, 0.1672, 0.0558], ["Ga", 0.8321, 0.5, 0.0553], ["Ga", 0.0003, 0.8338, 0.0552], ["Ga", 0.0004, 0.333, 0.0563], ["N", 0.0, 0.5, 0.0697], ["N", 0.1667, 0.8333, 0.0697], ["N", 0.0, 0.0, 0.0697], ["N", 0.1667, 0.3333, 0.0697], ["N", 0.3333, 0.6667, 0.0697], ["N", 0.3333, 0.1667, 0.0697], ["N", 0.5, 0.5, 0.0697], ["N", 0.6667, 0.8333, 0.0697], ["N", 0.5, 0.0, 0.0697], ["N", 0.6667, 0.3333, 0.0697], ["N", 0.8333, 0.6667, 0.0697], ["N", 0.8333, 0.1667, 0.0697], ["Ga", 0.0, 0.5, 0.1119], ["Ga", 0.1667, 0.8333, 0.1119], ["Ga", 0.0, 0.0, 0.1119], ["Ga", 0.1667, 0.3333, 0.1119], ["Ga", 0.3333, 0.6667, 0.1119], ["Ga", 0.3333, 0.1667, 0.1119], ["Ga", 0.5, 0.5, 0.1119], ["Ga", 0.6667, 0.8333, 0.1119], ["Ga", 0.5, 0.0, 0.1119], ["Ga", 0.6667, 0.3333, 0.1119], ["Ga", 0.8333, 0.6667, 0.1119], ["Ga", 0.8333, 0.1667, 0.1119], ["N", 0.1667, 0.6667, 0.1257], ["N", 0.3333, 1.0, 0.1257], ["N", 0.1667, 0.1667, 0.1257], ["N", 0.3333, 0.5, 0.1257], ["N", 0.5, 0.8333, 0.1257], ["N", 0.5, 0.3333, 0.1257], ["N", 0.6667, 0.6667, 0.1257], ["N", 0.8333, 1.0, 0.1257], ["N", 0.6667, 0.1667, 0.1257], ["N", 0.8333, 0.5, 0.1257], ["N", 0.0, 0.8333, 0.1257], ["N", 1.0, 0.3333, 0.1257], ["Ga", 0.1667, 0.6667, 0.1678], ["Ga", 0.3333, 1.0, 0.1678], ["Ga", 0.1667, 0.1667, 0.1678], ["Ga", 0.3333, 0.5, 0.1678], ["Ga", 0.5, 0.8333, 0.1678], ["Ga", 0.5, 0.3333, 0.1678], ["Ga", 0.6667, 0.6667, 0.1678], ["Ga", 0.8333, 1.0, 0.1678], ["Ga", 0.6667, 0.1667, 0.1678], ["Ga", 0.8333, 0.5, 0.1678], ["Ga", 0.0, 0.8333, 0.1678], ["Ga", 1.0, 0.3333, 0.1678], ["N", 0.0, 0.5, 0.1816], ["N", 0.1667, 0.8333, 0.1816], ["N", 0.0, 0.0, 0.1816], ["N", 0.1667, 0.3333, 0.1816], ["N", 0.3333, 0.6667, 0.1816], ["N", 0.3333, 0.1667, 0.1816], ["N", 0.5, 0.5, 0.1816], ["N", 0.6667, 0.8333, 0.1816], ["N", 0.5, 0.0, 0.1816], ["N", 0.6667, 0.3333, 0.1816], ["N", 0.8333, 0.6667, 0.1816], ["N", 0.8333, 0.1667, 0.1816], ["Ga", 0.0, 0.5, 0.2238], ["Ga", 0.1667, 0.8333, 0.2238], ["Ga", 0.0, 0.0, 0.2238], ["Ga", 0.1667, 0.3333, 0.2238], ["Ga", 0.3333, 0.6667, 0.2238], ["Ga", 0.3333, 0.1667, 0.2238], ["Ga", 0.5, 0.5, 0.2238], ["Ga", 0.6667, 0.8333, 0.2238], ["Ga", 0.5, 0.0, 0.2238], ["Ga", 0.6667, 0.3333, 0.2238], ["Ga", 0.8333, 0.6667, 0.2238], ["Ga", 0.8333, 0.1667, 0.2238], ["N", 0.1667, 0.6667, 0.2375], ["N", 0.3333, 1.0, 0.2375], ["N", 0.1667, 0.1667, 0.2375], ["N", 0.3333, 0.5, 0.2375], ["N", 0.5, 0.8333, 0.2375], ["N", 0.5, 0.3333, 0.2375], ["N", 0.6667, 0.6667, 0.2375], ["N", 0.8333, 1.0, 0.2375], ["N", 0.6667, 0.1667, 0.2375], ["N", 0.8333, 0.5, 0.2375], ["N", 0.0, 0.8333, 0.2375], ["N", 1.0, 0.3333, 0.2375], ["H", 0.3333, 1.0, 0.2595], ["H", 0.1667, 0.1667, 0.2595], ["H", 0.3333, 0.5, 0.2595], ["H", 0.5, 0.8333, 0.2595], ["H", 0.6667, 0.6667, 0.2595], ["H", 0.6667, 0.1667, 0.2595], ["H", 0.8333, 0.5, 0.2595], ["H", 0.0, 0.8333, 0.2595], ["H", 1.0, 0.3333, 0.2595], ["O", 0.4967, 0.4712, 0.7802], ["Dy", 0.3282, 0.8426, 0.6699], ["O", 0.6887, 0.4805, 0.6879], ["Dy", 0.3418, 0.4967, 0.8139], ["O", 0.5253, 0.8338, 0.8653], ["O", 0.6917, 0.2158, 0.692], ["O", 0.8611, 0.8052, 0.695], ["O", 0.2474, 0.5565, 0.7389], ["O", 0.952, 0.2636, 0.6903], ["O", 0.8569, 0.3622, 0.9078], ["O", 0.4048, 0.7471, 0.7012], ["O", 0.3176, 0.3077, 0.9081], ["O", 0.741, 0.6886, 0.7667], ["O", 0.1984, 0.8383, 0.9606], ["Si", 0.3541, 0.9819, 0.8943], ["O", 0.8098, 0.1362, 0.9619], ["O", 0.3314, 0.8267, 0.7483], ["Si", 0.1631, 0.0235, 0.6556], ["O", 0.4107, 0.2806, 0.7156], ["Dy", 0.5852, 0.466, 0.7345], ["O", 0.0632, 0.154, 0.8822], ["O", 0.4512, 0.6314, 0.9089], ["O", 0.0423, 0.7438, 0.8428], ["O", 0.3094, 0.6774, 0.9602], ["O", 0.83, 0.6752, 0.959], ["Si", 0.5217, 0.6929, 0.878], ["Dy", 0.7322, 0.8369, 0.7331], ["O", 0.4796, 0.0205, 0.6454], ["O", 0.693, 0.5931, 0.8222], ["Si", 0.6916, 0.1996, 0.7633], ["O", 0.7609, 0.1906, 0.7924], ["O", 0.3879, 0.0055, 0.7056], ["Dy", 0.8925, 0.089, 0.7873], ["O", 0.1801, 0.3905, 0.9613], ["O", 0.1715, 0.0484, 0.8432], ["O", 0.9196, 0.8653, 0.8608], ["Si", 0.7911, 0.1661, 0.705], ["O", 0.9883, 0.1314, 0.8294], ["O", 0.6858, 0.7451, 0.8826], ["Dy", 0.1536, 0.1087, 0.9226], ["O", 0.0399, 0.4015, 0.8617], ["O", 0.639, 0.3431, 0.6407], ["O", 0.6983, 0.8547, 0.9627], ["O", 0.7762, 0.175, 0.8721], ["O", 0.3116, 0.1504, 0.6438], ["O", 0.6688, 0.8191, 0.6446], ["Si", 0.1227, 0.1642, 0.8491], ["Dy", 0.9981, 0.8136, 0.766], ["Dy", 0.0507, 0.5605, 0.8282], ["O", 0.1541, 0.7033, 0.7041], ["O", 0.9685, 0.4445, 0.6457], ["Dy", 0.499, 0.6578, 0.6727], ["O", 0.8865, 0.6037, 0.734], ["O", 0.6639, 0.9209, 0.7686], ["O", 0.236, 0.9983, 0.7511], ["O", 0.5186, 0.4974, 0.9593], ["O", 0.9752, 0.0227, 0.9586], ["O", 0.5236, 0.1039, 0.7556], ["Dy", 0.8595, 0.9614, 0.6675], ["O", 0.5743, 0.6347, 0.7141], ["Si", 0.671, 0.4923, 0.6539], ["O", 0.7895, 0.1749, 0.7397], ["Si", 0.1676, 0.5193, 0.9483], ["Si", 0.8223, 0.0037, 0.9499], ["O", 0.7258, 0.3663, 0.7581], ["Si", 0.278, 0.7021, 0.7242], ["O", 0.1352, 0.3353, 0.6449], ["O", 0.4792, 0.8944, 0.8131], ["O", 0.2785, 0.6766, 0.8381], ["O", 0.3493, 0.685, 0.6444], ["O", 0.031, 0.5181, 0.9632], ["O", 0.9562, 0.9794, 0.7493], ["Si", 0.1259, 0.4331, 0.759], ["Dy", 0.854, 0.5129, 0.9375], ["O", 0.679, 0.3237, 0.957], ["Si", 0.8807, 0.3453, 0.8731], ["Dy", 0.4901, 0.3208, 0.9303], ["Si", 0.6312, 0.6139, 0.7932], ["O", 0.8458, 0.4536, 0.8554], ["O", 0.4361, 0.5646, 0.8563], ["Dy", 0.794, 0.628, 0.8624], ["O", 0.9589, 0.5952, 0.7859], ["O", 0.4934, 0.1287, 0.905], ["Dy", 0.8172, 0.9944, 0.8651], ["O", 0.7486, 0.0022, 0.7002], ["O", 0.1526, 0.4764, 0.7929], ["Si", 0.8913, 0.4985, 0.758], ["O", 0.2469, 0.3195, 0.8422], ["O", 0.0306, 0.0102, 0.6375], ["O", 0.7382, 0.9375, 0.8205], ["O", 0.9858, 0.4327, 0.748], ["Si", 0.6019, 0.8689, 0.8006], ["O", 0.7009, 0.5238, 0.9082], ["O", 0.789, 0.0028, 0.9161], ["Si", 0.9837, 0.3101, 0.6561], ["Dy", 0.6508, 0.6723, 0.9318], ["Si", 0.3347, 0.8384, 0.9481], ["Dy", 0.1848, 0.1479, 0.7306], ["Si", 0.3737, 0.9892, 0.7409], ["O", 0.818, 0.6255, 0.6425], ["Dy", 0.5035, 0.1997, 0.6797], ["O", 0.5407, 0.6978, 0.8001], ["O", 0.4828, 0.9613, 0.9611], ["O", 0.9945, 0.8932, 0.8051], ["Si", 0.0409, 0.8891, 0.838], ["O", 0.5356, 0.5084, 0.6441], ["O", 0.2142, 0.9839, 0.9009], ["Dy", 0.9318, 0.6605, 0.6893], ["O", 0.3652, 0.9402, 0.8609], ["O", 0.1299, 0.046, 0.6879], ["O", 0.156, 0.5229, 0.9148], ["O", 0.3516, 0.8537, 0.9138], ["Dy", 0.6928, 0.1508, 0.9197], ["O", 0.155, 0.8698, 0.6472], ["O", 0.3202, 0.1693, 0.9584], ["Dy", 0.2448, 0.4308, 0.886], ["O", 0.8625, 0.1613, 0.6413], ["O", 0.1198, 0.2845, 0.7549], ["Si", 0.4029, 0.8341, 0.8445]]}, "structure_after_r2scan": {"lattice_angstrom": [[9.567, 5.524, 0.0], [-9.567, 5.524, 0.0], [0.0, 0.0, 46.428]], "sites_fractional": [["Ga", 0.9941, 0.4914, 0.6065], ["Ga", 0.1631, 0.8359, 0.605], ["Ga", 0.001, 0.0017, 0.599], ["Ga", 0.1624, 0.3322, 0.606], ["Ga", 0.3337, 0.6679, 0.6061], ["Ga", 0.3322, 0.1664, 0.6037], ["Ga", 0.4997, 0.4983, 0.6037], ["Ga", 0.6628, 0.8296, 0.6054], ["Ga", 0.4978, 0.0018, 0.6073], ["Ga", 0.6639, 0.3296, 0.6024], ["Ga", 0.8314, 0.6628, 0.603], ["Ga", 0.8323, 0.1633, 0.6026], ["N", 0.1617, 0.6653, 0.5933], ["N", 0.3299, 0.9983, 0.5906], ["N", 0.1692, 0.172, 0.5895], ["N", 0.332, 0.4991, 0.5921], ["N", 0.4996, 0.8358, 0.5914], ["N", 0.4964, 0.3314, 0.5898], ["N", 0.6655, 0.665, 0.5902], ["N", 0.8291, 0.9948, 0.5897], ["N", 0.6645, 0.1636, 0.5908], ["N", 0.8331, 0.4966, 0.5902], ["N", 0.9969, 0.8291, 0.5898], ["N", 0.999, 0.3322, 0.5896], ["Ga", 0.1657, 0.6662, 0.5497], ["Ga", 0.3334, 0.9996, 0.5487], ["Ga", 0.1685, 0.1694, 0.5479], ["Ga", 0.3328, 0.4998, 0.5492], ["Ga", 0.5001, 0.8343, 0.5494], ["Ga", 0.4991, 0.3331, 0.548], ["Ga", 0.6666, 0.667, 0.5484], ["Ga", 0.8314, 0.9989, 0.5479], ["Ga", 0.6657, 0.1654, 0.5486], ["Ga", 0.8342, 0.4994, 0.5484], ["Ga", 0.9999, 0.8317, 0.5478], ["Ga", 0.0005, 0.3338, 0.5483], ["N", 0.0, 0.5, 0.5346], ["N", 0.1667, 0.8333, 0.5346], ["N", 0.0, 0.0, 0.5346], ["N", 0.1667, 0.3333, 0.5346], ["N", 0.3333, 0.6667, 0.5346], ["N", 0.3333, 0.1667, 0.5346], ["N", 0.5, 0.5, 0.5346], ["N", 0.6667, 0.8333, 0.5346], ["N", 0.5, 0.0, 0.5346], ["N", 0.6667, 0.3333, 0.5346], ["N", 0.8333, 0.6667, 0.5346], ["N", 0.8333, 0.1667, 0.5346], ["Ga", 0.0, 0.5, 0.4924], ["Ga", 0.1667, 0.8333, 0.4924], ["Ga", 0.0, 0.0, 0.4924], ["Ga", 0.1667, 0.3333, 0.4924], ["Ga", 0.3333, 0.6667, 0.4924], ["Ga", 0.3333, 0.1667, 0.4924], ["Ga", 0.5, 0.5, 0.4924], ["Ga", 0.6667, 0.8333, 0.4924], ["Ga", 0.5, 0.0, 0.4924], ["Ga", 0.6667, 0.3333, 0.4924], ["Ga", 0.8333, 0.6667, 0.4924], ["Ga", 0.8333, 0.1667, 0.4924], ["N", 0.1667, 0.6667, 0.4787], ["N", 0.3333, 1.0, 0.4787], ["N", 0.1667, 0.1667, 0.4787], ["N", 0.3333, 0.5, 0.4787], ["N", 0.5, 0.8333, 0.4787], ["N", 0.5, 0.3333, 0.4787], ["N", 0.6667, 0.6667, 0.4787], ["N", 0.8333, 1.0, 0.4787], ["N", 0.6667, 0.1667, 0.4787], ["N", 0.8333, 0.5, 0.4787], ["N", 0.0, 0.8333, 0.4787], ["N", 1.0, 0.3333, 0.4787], ["Ga", 0.1667, 0.6667, 0.4365], ["Ga", 0.3333, 1.0, 0.4365], ["Ga", 0.1667, 0.1667, 0.4365], ["Ga", 0.3333, 0.5, 0.4365], ["Ga", 0.5, 0.8333, 0.4365], ["Ga", 0.5, 0.3333, 0.4365], ["Ga", 0.6667, 0.6667, 0.4365], ["Ga", 0.8333, 1.0, 0.4365], ["Ga", 0.6667, 0.1667, 0.4365], ["Ga", 0.8333, 0.5, 0.4365], ["Ga", 0.0, 0.8333, 0.4365], ["Ga", 1.0, 0.3333, 0.4365], ["N", 0.0, 0.5, 0.4227], ["N", 0.1667, 0.8333, 0.4227], ["N", 0.0, 0.0, 0.4227], ["N", 0.1667, 0.3333, 0.4227], ["N", 0.3333, 0.6667, 0.4227], ["N", 0.3333, 0.1667, 0.4227], ["N", 0.5, 0.5, 0.4227], ["N", 0.6667, 0.8333, 0.4227], ["N", 0.5, 0.0, 0.4227], ["N", 0.6667, 0.3333, 0.4227], ["N", 0.8333, 0.6667, 0.4227], ["N", 0.8333, 0.1667, 0.4227], ["Ga", 0.0, 0.5, 0.3806], ["Ga", 0.1667, 0.8333, 0.3806], ["Ga", 0.0, 0.0, 0.3806], ["Ga", 0.1667, 0.3333, 0.3806], ["Ga", 0.3333, 0.6667, 0.3806], ["Ga", 0.3333, 0.1667, 0.3806], ["Ga", 0.5, 0.5, 0.3806], ["Ga", 0.6667, 0.8333, 0.3806], ["Ga", 0.5, 0.0, 0.3806], ["Ga", 0.6667, 0.3333, 0.3806], ["Ga", 0.8333, 0.6667, 0.3806], ["Ga", 0.8333, 0.1667, 0.3806], ["N", 0.1667, 0.6667, 0.3668], ["N", 0.3333, 1.0, 0.3668], ["N", 0.1667, 0.1667, 0.3668], ["N", 0.3333, 0.5, 0.3668], ["N", 0.5, 0.8333, 0.3668], ["N", 0.5, 0.3333, 0.3668], ["N", 0.6667, 0.6667, 0.3668], ["N", 0.8333, 1.0, 0.3668], ["N", 0.6667, 0.1667, 0.3668], ["N", 0.8333, 0.5, 0.3668], ["N", 0.0, 0.8333, 0.3668], ["N", 1.0, 0.3333, 0.3668], ["H", 0.3333, 1.0, 0.3448], ["H", 0.1667, 0.1667, 0.3448], ["H", 0.3333, 0.5, 0.3448], ["H", 0.5, 0.8333, 0.3448], ["H", 0.6667, 0.6667, 0.3448], ["H", 0.6667, 0.1667, 0.3448], ["H", 0.8333, 0.5, 0.3448], ["H", 0.0, 0.8333, 0.3448], ["H", 1.0, 0.3333, 0.3448], ["Ga", 0.0041, 0.5028, 0.0028], ["Ga", 0.1704, 0.8358, 0.9999], ["Ga", 0.0015, 0.0046, 0.9997], ["Ga", 0.1699, 0.3389, 0.9997], ["Ga", 0.3354, 0.6683, 0.0024], ["Ga", 0.3337, 0.1672, 0.9973], ["Ga", 0.5035, 0.4988, 0.9981], ["Ga", 0.6695, 0.8341, 0.0025], ["Ga", 0.4998, 0.9993, 0.0003], ["Ga", 0.6677, 0.332, 0.9975], ["Ga", 0.8347, 0.6717, 0.9983], ["Ga", 0.8325, 0.1678, 0.0016], ["N", 0.1699, 0.67, 0.0154], ["N", 0.3353, 0.0034, 0.0138], ["N", 0.1682, 0.1708, 0.0126], ["N", 0.3389, 0.503, 0.0138], ["N", 0.5021, 0.8336, 0.0145], ["N", 0.5021, 0.3319, 0.0126], ["N", 0.6678, 0.6664, 0.014], ["N", 0.8361, 0.0025, 0.015], ["N", 0.6654, 0.1668, 0.0135], ["N", 0.8338, 0.5016, 0.0126], ["N", 0.0035, 0.838, 0.0126], ["N", 0.0001, 0.3329, 0.0144], ["Ga", 0.1672, 0.6678, 0.0567], ["Ga", 0.3336, 0.0012, 0.0554], ["Ga", 0.1674, 0.1673, 0.0551], ["Ga", 0.3348, 0.5002, 0.0558], ["Ga", 0.5003, 0.8337, 0.0564], ["Ga", 0.5002, 0.3327, 0.0547], ["Ga", 0.6665, 0.6656, 0.0557], ["Ga", 0.8343, 0.0005, 0.0565], ["Ga", 0.666, 0.1672, 0.0556], ["Ga", 0.8322, 0.4999, 0.0552], ["Ga", 0.0003, 0.8338, 0.0552], ["Ga", 0.0003, 0.3329, 0.0562], ["N", 0.0, 0.5, 0.0697], ["N", 0.1667, 0.8333, 0.0697], ["N", 0.0, 0.0, 0.0697], ["N", 0.1667, 0.3333, 0.0697], ["N", 0.3333, 0.6667, 0.0697], ["N", 0.3333, 0.1667, 0.0697], ["N", 0.5, 0.5, 0.0697], ["N", 0.6667, 0.8333, 0.0697], ["N", 0.5, 0.0, 0.0697], ["N", 0.6667, 0.3333, 0.0697], ["N", 0.8333, 0.6667, 0.0697], ["N", 0.8333, 0.1667, 0.0697], ["Ga", 0.0, 0.5, 0.1119], ["Ga", 0.1667, 0.8333, 0.1119], ["Ga", 0.0, 0.0, 0.1119], ["Ga", 0.1667, 0.3333, 0.1119], ["Ga", 0.3333, 0.6667, 0.1119], ["Ga", 0.3333, 0.1667, 0.1119], ["Ga", 0.5, 0.5, 0.1119], ["Ga", 0.6667, 0.8333, 0.1119], ["Ga", 0.5, 0.0, 0.1119], ["Ga", 0.6667, 0.3333, 0.1119], ["Ga", 0.8333, 0.6667, 0.1119], ["Ga", 0.8333, 0.1667, 0.1119], ["N", 0.1667, 0.6667, 0.1257], ["N", 0.3333, 1.0, 0.1257], ["N", 0.1667, 0.1667, 0.1257], ["N", 0.3333, 0.5, 0.1257], ["N", 0.5, 0.8333, 0.1257], ["N", 0.5, 0.3333, 0.1257], ["N", 0.6667, 0.6667, 0.1257], ["N", 0.8333, 1.0, 0.1257], ["N", 0.6667, 0.1667, 0.1257], ["N", 0.8333, 0.5, 0.1257], ["N", 0.0, 0.8333, 0.1257], ["N", 1.0, 0.3333, 0.1257], ["Ga", 0.1667, 0.6667, 0.1678], ["Ga", 0.3333, 1.0, 0.1678], ["Ga", 0.1667, 0.1667, 0.1678], ["Ga", 0.3333, 0.5, 0.1678], ["Ga", 0.5, 0.8333, 0.1678], ["Ga", 0.5, 0.3333, 0.1678], ["Ga", 0.6667, 0.6667, 0.1678], ["Ga", 0.8333, 1.0, 0.1678], ["Ga", 0.6667, 0.1667, 0.1678], ["Ga", 0.8333, 0.5, 0.1678], ["Ga", 0.0, 0.8333, 0.1678], ["Ga", 1.0, 0.3333, 0.1678], ["N", 0.0, 0.5, 0.1816], ["N", 0.1667, 0.8333, 0.1816], ["N", 0.0, 0.0, 0.1816], ["N", 0.1667, 0.3333, 0.1816], ["N", 0.3333, 0.6667, 0.1816], ["N", 0.3333, 0.1667, 0.1816], ["N", 0.5, 0.5, 0.1816], ["N", 0.6667, 0.8333, 0.1816], ["N", 0.5, 0.0, 0.1816], ["N", 0.6667, 0.3333, 0.1816], ["N", 0.8333, 0.6667, 0.1816], ["N", 0.8333, 0.1667, 0.1816], ["Ga", 0.0, 0.5, 0.2238], ["Ga", 0.1667, 0.8333, 0.2238], ["Ga", 0.0, 0.0, 0.2238], ["Ga", 0.1667, 0.3333, 0.2238], ["Ga", 0.3333, 0.6667, 0.2238], ["Ga", 0.3333, 0.1667, 0.2238], ["Ga", 0.5, 0.5, 0.2238], ["Ga", 0.6667, 0.8333, 0.2238], ["Ga", 0.5, 0.0, 0.2238], ["Ga", 0.6667, 0.3333, 0.2238], ["Ga", 0.8333, 0.6667, 0.2238], ["Ga", 0.8333, 0.1667, 0.2238], ["N", 0.1667, 0.6667, 0.2375], ["N", 0.3333, 1.0, 0.2375], ["N", 0.1667, 0.1667, 0.2375], ["N", 0.3333, 0.5, 0.2375], ["N", 0.5, 0.8333, 0.2375], ["N", 0.5, 0.3333, 0.2375], ["N", 0.6667, 0.6667, 0.2375], ["N", 0.8333, 1.0, 0.2375], ["N", 0.6667, 0.1667, 0.2375], ["N", 0.8333, 0.5, 0.2375], ["N", 0.0, 0.8333, 0.2375], ["N", 1.0, 0.3333, 0.2375], ["H", 0.3333, 1.0, 0.2595], ["H", 0.1667, 0.1667, 0.2595], ["H", 0.3333, 0.5, 0.2595], ["H", 0.5, 0.8333, 0.2595], ["H", 0.6667, 0.6667, 0.2595], ["H", 0.6667, 0.1667, 0.2595], ["H", 0.8333, 0.5, 0.2595], ["H", 0.0, 0.8333, 0.2595], ["H", 1.0, 0.3333, 0.2595], ["O", 0.4991, 0.4752, 0.7804], ["Dy", 0.3261, 0.8405, 0.6701], ["O", 0.6867, 0.4816, 0.6882], ["Dy", 0.3441, 0.5008, 0.814], ["O", 0.5264, 0.8332, 0.8659], ["O", 0.6909, 0.2178, 0.6924], ["O", 0.8595, 0.8067, 0.6956], ["O", 0.2438, 0.5547, 0.7392], ["O", 0.9504, 0.2616, 0.6906], ["O", 0.8608, 0.3626, 0.9077], ["O", 0.4017, 0.7456, 0.7018], ["O", 0.3198, 0.3093, 0.9086], ["O", 0.7439, 0.6931, 0.7671], ["O", 0.1987, 0.8352, 0.961], ["Si", 0.3556, 0.98, 0.8946], ["O", 0.81, 0.1341, 0.9619], ["O", 0.3236, 0.8235, 0.7488], ["Si", 0.1622, 0.0224, 0.6558], ["O", 0.4109, 0.2799, 0.7162], ["Dy", 0.5842, 0.4662, 0.7351], ["O", 0.0694, 0.1567, 0.8817], ["O", 0.4544, 0.6321, 0.9092], ["O", 0.0476, 0.7431, 0.8438], ["O", 0.3094, 0.6745, 0.9604], ["O", 0.8328, 0.6756, 0.9592], ["Si", 0.5245, 0.693, 0.8783], ["Dy", 0.7322, 0.8383, 0.7336], ["O", 0.4784, 0.0187, 0.6457], ["O", 0.6967, 0.5954, 0.8223], ["Si", 0.6895, 0.1978, 0.7638], ["O", 0.7615, 0.1907, 0.7927], ["O", 0.3868, 0.0032, 0.7059], ["Dy", 0.8954, 0.0925, 0.787], ["O", 0.1803, 0.3873, 0.9615], ["O", 0.1766, 0.0481, 0.8437], ["O", 0.9248, 0.8645, 0.8612], ["Si", 0.7891, 0.1662, 0.7053], ["O", 0.9926, 0.1289, 0.8291], ["O", 0.6887, 0.745, 0.8828], ["Dy", 0.1554, 0.111, 0.9225], ["O", 0.0438, 0.4021, 0.8615], ["O", 0.6377, 0.3426, 0.6412], ["O", 0.701, 0.8534, 0.9628], ["O", 0.7812, 0.1753, 0.8724], ["O", 0.3109, 0.1499, 0.6441], ["O", 0.6709, 0.82, 0.645], ["Si", 0.128, 0.1647, 0.8485], ["Dy", 0.9982, 0.8143, 0.766], ["Dy", 0.0523, 0.5606, 0.8279], ["O", 0.1501, 0.7009, 0.7042], ["O", 0.9691, 0.4443, 0.6459], ["Dy", 0.5018, 0.6599, 0.6735], ["O", 0.8813, 0.601, 0.7342], ["O", 0.6654, 0.9231, 0.7689], ["O", 0.2355, 0.0006, 0.7513], ["O", 0.5223, 0.4959, 0.9593], ["O", 0.9778, 0.0233, 0.9591], ["O", 0.5213, 0.0998, 0.7562], ["Dy", 0.8591, 0.9631, 0.6681], ["O", 0.5733, 0.6355, 0.715], ["Si", 0.6696, 0.4919, 0.6543], ["O", 0.7878, 0.1749, 0.74], ["Si", 0.1682, 0.5159, 0.9482], ["Si", 0.8248, 0.0026, 0.9499], ["O", 0.7224, 0.3644, 0.7587], ["Si", 0.2733, 0.6997, 0.7245], ["O", 0.1329, 0.3318, 0.6453], ["O", 0.483, 0.8972, 0.8137], ["O", 0.282, 0.6751, 0.8377], ["O", 0.3499, 0.6839, 0.6449], ["O", 0.0314, 0.5149, 0.9632], ["O", 0.9564, 0.9802, 0.7498], ["Si", 0.1225, 0.4315, 0.7594], ["Dy", 0.8565, 0.5135, 0.9371], ["O", 0.6836, 0.3255, 0.9571], ["Si", 0.8848, 0.346, 0.8729], ["Dy", 0.4936, 0.3199, 0.9296], ["Si", 0.6342, 0.6167, 0.7935], ["O", 0.8484, 0.4532, 0.8554], ["O", 0.4387, 0.5646, 0.8567], ["Dy", 0.7966, 0.6277, 0.8623], ["O", 0.9555, 0.5941, 0.7862], ["O", 0.4964, 0.1254, 0.9053], ["Dy", 0.8234, 0.9951, 0.865], ["O", 0.7459, 0.0023, 0.7006], ["O", 0.1514, 0.4758, 0.7932], ["Si", 0.8875, 0.4969, 0.7584], ["O", 0.2516, 0.3203, 0.8416], ["O", 0.0296, 0.0098, 0.6379], ["O", 0.7426, 0.9415, 0.8207], ["O", 0.9826, 0.4315, 0.7485], ["Si", 0.6057, 0.872, 0.8011], ["O", 0.7015, 0.5219, 0.9084], ["O", 0.7951, 0.0028, 0.9161], ["Si", 0.9823, 0.3089, 0.6564], ["Dy", 0.6537, 0.6716, 0.9316], ["Si", 0.3348, 0.8354, 0.9483], ["Dy", 0.1836, 0.1483, 0.7308], ["Si", 0.371, 0.9876, 0.7412], ["O", 0.8171, 0.6251, 0.6429], ["Dy", 0.5005, 0.1991, 0.6805], ["O", 0.5452, 0.7012, 0.801], ["O", 0.4826, 0.9583, 0.9613], ["O", 0.0006, 0.8915, 0.8055], ["Si", 0.0464, 0.8882, 0.8385], ["O", 0.5345, 0.5088, 0.6444], ["O", 0.2178, 0.9854, 0.9016], ["Dy", 0.9285, 0.661, 0.6899], ["O", 0.3644, 0.937, 0.8612], ["O", 0.1306, 0.0434, 0.6882], ["O", 0.1578, 0.5198, 0.9149], ["O", 0.3506, 0.8503, 0.914], ["Dy", 0.6987, 0.1511, 0.919], ["O", 0.1546, 0.8693, 0.6472], ["O", 0.3233, 0.1702, 0.9583], ["Dy", 0.2475, 0.4305, 0.8855], ["O", 0.8601, 0.1609, 0.6416], ["O", 0.1146, 0.282, 0.7555], ["Si", 0.4049, 0.8332, 0.8446]]}, "definitions": "The barrier for holes is the channel's valence edge less the insulator's, and that for electrons is the insulator's conduction edge less the channel's. By our own rule, the glass's valence edge passes over one filled level for every 20 anions, which in oxides usually puts it 0.2 to 0.7 eV under the highest, and with nitrogen can put it further. Its conduction edge passes over up to as many empty levels that are spread over fewer than ten atoms.", "run_times": ["r²SCAN and HSE06 on the channel's crystal in our DFT code (4 atoms): 11 s on 16 vCPUs (Intel Xeon).", "melt, quench and vibrations of the glass with PET-MAD, 6 runs (110 atoms): 1,764 to 3,794 s each on 4 vCPUs (AMD EPYC).", "r²SCAN relaxation of the glass in our DFT code, 6 runs (110 atoms): 126 to 556 s each on 16 vCPUs (AMD EPYC, Intel Xeon).", "levels of the glass in our DFT code, once with HSE06 and twice with dielectric-dependent PBE0, 6 runs (110 atoms): 210 to 660 s each on 16 vCPUs (AMD EPYC, Intel Xeon).", "melt and quench of the insulator on the channel with PET-MAD, 10 runs (287 atoms): 1,273 to 1,642 s each on 16 vCPUs (AMD EPYC, Intel Xeon).", "r²SCAN relaxation of the stack in our DFT code, 10 runs (377 atoms): 651 to 1,443 s each on 16 vCPUs (Intel Xeon)."]}